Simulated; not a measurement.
{"title": "HF splitting its H–F bond over ZnF and O, with a second HF as the proton's relay, on fluorinated wurtzite ZnO(0001), with 5.6 bridging F per nm², at site 2", "sort": "a cation's further halogenation", "process": "chemical etching, by neutral molecules or atoms in a vacuum, with no ions, light or solvent", "equation": "*ZnF + *O + HF(g) + HF(g) → *ZnF–F + *O–H + HF(g), where F109 is shared with Zn91 and Zn100", "notation": "A star marks an atom that is bound to the rest of the solid, a dot a dangling bond, and (g) one molecule or atom in the gas. A cation is written with every halogen that touches it, shared ones included, and without its other anions, so that isn't its valence.", "surface": "fluorinated wurtzite ZnO(0001), with 5.6 bridging F per nm².", "molecules": ["HF, hydrogen fluoride"], "series": [{"series": "A molecule parts over two of the surface's atoms (the etchant: HF; the surface: fluorinated wurtzite ZnO(0001), with 5.6 bridging F per nm²; the site: 2; the cation's halogens: F; the atoms to which its halves are drawn: Zn and O)", "what_changes": "the proton's relay", "here": "HF"}, {"series": "A molecule parts over two of the surface's atoms (the etchant: HF; the proton's relay: HF; the cation's halogens: F; the atoms to which its halves are drawn: a cation and O)", "what_changes": "the surface and its site", "here": "fluorinated wurtzite ZnO(0001), with 5.6 bridging F per nm²; site 2, Zn and O"}], "method": {"slab": "The slab was cut from the bulk crystal, with 4 bilayers, of which the lowest 2 are held. It has one F for every two top Zn, at places that were sought with the learned potential PET-MAD and ranked in r²SCAN+rVV10. Its back has H on half of the O, which fills its bands. For this record DFT relaxed all but the 54 held atoms of the slab's 108 (Zn₄₈H₆O₄₈F₆), in a periodic cell of 11.17 by 11.17 Å at 120° (1.08 nm²) that is 22.5 Å high. The cell's sides and the held atoms' places were set beforehand, with our DFT code, another plane-wave PAW code.", "dft": "Plane-wave PAW DFT in VASP 6.6.1, with a cutoff of 500 eV, the Γ point alone, Gaussian smearing of 0.01 eV and a dipole correction. Each gas is one molecule in a box, at the same cutoff. The PAW datasets are VASP's F_GW_new, H_GW, O_GW_new and Zn_GW, whose projectors are applied in real space on slabs. Structures were converged on r²SCAN+rVV10's own forces, to 0.03 eV/Å unless a doubt says otherwise, by our optimiser, in which a learned potential only chooses the next point. Each energy is then a single point from a fresh start, with its total moment held at a whole number. Where a closed shell on a slab had orbitals that polarise easily, or a narrow gap, a start with opposed moments was tried too, and a triplet if that won, if the gap was narrow or, in r²SCAN+rVV10, if one atom had filled and empty levels close together. A molecule with a small gap was tried at other total moments. Other methods began from r²SCAN+rVV10's moments, and on a slab kept an open shell's total. The lowest state is given, and that search can miss a lower one. The values in HSE06-D3(BJ), rev-vdW-DF2 and RPBE are such single points on r²SCAN+rVV10's structures, and not those methods' own minima or saddles. RPBE has no dispersion term, so can put a state that dispersion binds, as it does a large adsorbed molecule, far too high. Short launches in RPBE start each run, seed its spins, and print the charges of r²SCAN+rVV10's orbitals, which they then hold still. Their energies and forces, of which VASP can warn, aren't used. HSE06's exact exchange is on VASP's coarser grid (PRECFOCK = Fast), which by an estimate puts about 1% of such cases off by 0.02 to 0.05 eV, or over 10% of a small value.", "search": "Paths were searched with the potential PET-MAD (PET-MAD-S 1.6, learned from r²SCAN without spin), with D3(BJ) added. From 3 choices of reacting atoms it relaxed 240 poses with the bonds half made, tried to climb from 10 of them to saddles, and drove the bonds from 78 other starts, and found 0 paths. A path, or another reaction altogether, may exist. Beside those counts, a second search from 26 new starts, with another learned potential, offered DFT no further path. The lowest product was also sought by a second search, from new starts.", "zero_point_terms": "They are harmonic, from the vibrations of 12 atoms at and around the reacting bonds, with all the others held. DFT's are from central differences of 0.03 Å, which soften the turning of an X–H, so that a free H₂'s or HF's reads up to about 200i cm⁻¹. "}, "known_errors": ["This sort of step hasn't been checked against measurements. Where 17 saddles from the same search were set against experiments, mostly for small molecules on silicon and metals, r²SCAN+rVV10's energy from the gas was off by 0.38 eV on average (70% of their mean size), and too low in 16. These checks, and any counts of repeated searches, are from calculations in our DFT code, another code. The quickest 26 of 28 steps that were searched afresh in both codes had the same sort of outcome, though in one a search found only a part of the path. Their r²SCAN+rVV10 barriers and other energies differed by a mean 0.018 eV (under 2%), and by at most 0.05 eV but for two reaction energies (0.13 and 0.28 eV), whose searches probably found different products. The other 2 weren't compared.", "In a random 44 steps with a whole barrier, a harder search from another seed moved that by a mean 0.04 eV (3%), and lowered no highest saddle by over 0.05 eV, but in two it found only a barrier 0.3 or 0.5 eV (5 or 48%) higher. Of eight with a partial or stray path, it lowered one by 1.05 eV (75% of those barriers' mean). Of 11 with no barrier, it gave a saddle in one. ", "Energies are electronic ones, extrapolated to no smearing, with no zero-point, thermal or entropy terms and no spin–orbit coupling. They hold for this slab and coverage, and the slab's size wasn't varied for this case."], "doubts": ["The slab is undoped, so the field of the crystal's spontaneous polarisation isn't screened by carriers."], "reacting_bonds": {"mechanism_searched": "The molecule's F goes to Zn. Its H goes to O. The proton goes by way of a second HF, which takes it and gives up one of its own.", "where_the_product's_search_began": "over two bonded atoms", "bonds_to_form": ["Zn97–F109", "F111–H110", "O79–H112"], "bonds_to_break": ["F109–H110", "F111–H112"], "bonds_free_to_break_or_stay": ["Zn97–O79"]}, "outcome": "No path for this step was found, so the barrier is unknown. The search ended thus: “The search with the potential found no path.” The product is the lowest that a separate search with the potential found, relaxed by DFT.", "values": [{"quantity": "barrier", "definition": "No path was found.", "eV": null}, {"quantity": "reaction energy"}], "states": {"about": "All of these are r²SCAN+rVV10's, unless a key names another method. An atom's number is its place in the cell, and a bonded neighbour is any atom within about 1.3 times the sum of the covalent radii, which at a saddle can be a mere contact. Stiff vibrations are the harmonic ones above 1300 cm⁻¹, of the atoms around the reacting bonds alone. A slab's gap and edges are those of the whole thin slab at its k-points, surface states and underside included, so they aren't the material's own. Where a molecule has no bound empty level, its LUMO is a state of its box. The dipole is the whole cell's, and is positive where its positive end is on top. Bader's charges are from VASP's smooth valence density, in basins that critic2 found, and in tests lay up to 0.23 e from those of our DFT code (about 6% of Si's, and 10% of H's). ", "in_order": [{"state": "the surface before the step", "is": "a minimum", "lengths_Å": {"Zn97–O79": 1.95}, "bonded_neighbours_Å": {"O79": "Zn97 1.95, Zn67 2.01, Zn91 2.04, Zn96 2.05", "Zn97": "O85 1.93, O88 1.93, O79 1.95, F103 2.07"}, "bader_charges_e": {"O79": -1.24, "Zn97": 1.3}, "gap_eV": {"r²SCAN+rVV10": 1.59, "HSE06-D3(BJ)": 2.91}, "band_edges_from_the_vacuum_eV": {"r²SCAN+rVV10": {"highest_filled": -6.81, "lowest_empty": -5.22}, "HSE06-D3(BJ)": {"highest_filled": -7.64, "lowest_empty": -4.73}}, "dipole_e_Å": -1.2}, {"state": "the first arriving gas", "is": "a molecule of HF", "lengths_Å": {"F109–H110": 0.92}, "stiff_vibrations_per_cm": [4055], "bonded_neighbours_Å": {"F109": "H110 0.92", "H110": "F109 0.92"}, "bader_charges_e": {"F109": -0.77, "H110": 0.77}, "homo_lumo_gap_eV": {"r²SCAN+rVV10": 9.72, "HSE06-D3(BJ)": 10.73}}, {"state": "the second arriving gas", "is": "a molecule of HF", "lengths_Å": {"F111–H112": 0.92}, "stiff_vibrations_per_cm": [4055], "bonded_neighbours_Å": {"F111": "H112 0.92", "H112": "F111 0.92"}, "bader_charges_e": {"F111": -0.77, "H112": 0.77}, "homo_lumo_gap_eV": {"r²SCAN+rVV10": 9.72, "HSE06-D3(BJ)": 10.73}}, {"state": "the surface after the step", "is": "a minimum", "lengths_Å": {"Zn97–F109": 2.11, "O79–H112": 0.97, "Zn97–O79": 2.06}, "stiff_vibrations_per_cm": [3604], "bonded_neighbours_Å": {"O79": "H112 0.97, Zn67 2.01, Zn97 2.06, Zn96 2.07", "Zn97": "O88 1.94, O85 1.98, O79 2.06, F103 2.09, F109 2.11", "F109": "Zn91 2.04, Zn97 2.11, Zn100 2.27", "H112": "O79 0.97"}, "bader_charges_e": {"O79": -1.27, "Zn97": 1.37, "F109": -0.77, "H112": 0.61}, "gap_eV": {"r²SCAN+rVV10": 1.63, "HSE06-D3(BJ)": 2.95}, "band_edges_from_the_vacuum_eV": {"r²SCAN+rVV10": {"highest_filled": -6.93, "lowest_empty": -5.3}, "HSE06-D3(BJ)": {"highest_filled": -7.8, "lowest_empty": -4.85}}, "dipole_e_Å": -1.26, "other_bonds_since_the_reactants": "Zn91–F109 and Zn100–F109 formed, and O79–Zn91 parted"}, {"state": "the leaving gas", "is": "a molecule of HF", "lengths_Å": {"F111–H110": 0.92}, "stiff_vibrations_per_cm": [4043], "bonded_neighbours_Å": {"H110": "F111 0.92", "F111": "H110 0.92"}, "bader_charges_e": {"H110": 0.76, "F111": -0.76}, "homo_lumo_gap_eV": {"r²SCAN+rVV10": 9.72, "HSE06-D3(BJ)": 10.73}}]}, "structures": {"about": "Positions in Å of the reacting groups and the atoms that hold them, with the vacuum along +z. The minima and saddles are r²SCAN+rVV10's. The slab is periodic in its plane, so two bonded atoms may be printed a cell apart.", "the surface before the step": "Zn67 -3.80 9.64 12.97; O79 -3.79 9.64 14.98; O85 -1.06 8.03 14.62; O88 -1.06 11.25 14.62; Zn91 -4.90 11.25 15.55; Zn96 -4.90 8.02 15.55; Zn97 -1.87 9.64 15.31; Zn100 -1.87 12.87 15.31; F103 -0.29 9.64 16.65", "the surface after the step": "Zn67 -3.80 9.60 12.81; O79 -3.70 9.19 14.78; O85 -1.07 8.11 14.69; O88 -1.03 11.26 14.62; Zn91 -4.92 11.68 15.95; Zn96 -4.95 7.72 15.54; Zn97 -1.85 9.74 15.51; Zn100 -1.96 12.77 15.46; F103 -0.13 9.68 16.70; F109 -3.06 11.11 16.56; H112 -4.27 9.78 15.29"}, "run_times": ["search for the step's paths with the learned potential PET-MAD and D3(BJ), 2 runs (112 atoms): 8,250 to 17,352 s each on 16 vCPUs (AMD EPYC).", "starts for a second search with the learned potential PET-MAD and D3(BJ), 2 runs (112 atoms): 246 to 271 s each on 8 vCPUs (AMD EPYC).", "searches for saddles and their ends with a learned potential, and not DFT, 2 runs (112 atoms): 163 to 196 s each on one shared H100.", "search for the lowest product with the learned potential PET-MAD and D3(BJ), 2 runs (110 to 112 atoms): 368 to 607 s each on 16 vCPUs (AMD EPYC).", "r²SCAN+rVV10 relaxation in VASP, with the learned potential PET-MAD choosing the steps, 6 runs (108 to 110 atoms): 486 to 1,696 s each on 32 vCPUs (AMD EPYC, Intel Xeon).", "r²SCAN+rVV10 single point in VASP, after a rough start in RPBE, 6 runs (108 to 110 atoms): 514 to 672 s each on 32 vCPUs (AMD EPYC, Intel Xeon).", "r²SCAN+rVV10 relaxation of a molecule in VASP, with the learned potential PET-MAD choosing the steps, 2 runs (2 atoms): 58 to 112 s each on 8 vCPUs (AMD EPYC).", "r²SCAN+rVV10 single point of a molecule in VASP, after a rough start in RPBE, 2 runs (2 atoms): 93 to 94 s each on 8 vCPUs (AMD EPYC).", "first guesses at the step's saddles with the learned potential PET-MAD and D3(BJ) (110 atoms): 373 s on 16 vCPUs (AMD EPYC).", "relaxations with a learned potential, and not DFT (110 atoms): 36 s on one shared H100.", "checks of the proposed structures with the learned potential PET-MAD and D3(BJ) (110 atoms): 25 s on 8 vCPUs (Intel Xeon).", "rev-vdW-DF2 single point of a molecule in VASP, after a rough start in RPBE, 2 runs (2 atoms): 34 to 42 s each on 8 vCPUs (AMD EPYC, Intel Xeon).", "RPBE single point of a molecule in VASP, after a rough start in RPBE, 2 runs (2 atoms): 20 to 21 s each on 8 vCPUs (AMD EPYC).", "HSE06-D3(BJ) single point of a molecule in VASP, after a rough start in RPBE, 2 runs (2 atoms): 30 to 31 s each on 8 vCPUs (AMD EPYC, Intel Xeon).", "rev-vdW-DF2 single point in VASP, after a rough start in RPBE, 2 runs (108 to 110 atoms): 570 to 662 s each on 16 vCPUs (Intel Xeon).", "RPBE single point in VASP, after a rough start in RPBE, 2 runs (108 to 110 atoms): 500 to 527 s each on 16 vCPUs (AMD EPYC, Intel Xeon).", "HSE06-D3(BJ) single point in VASP, after a rough start in RPBE, 2 runs (108 to 110 atoms): 667 to 1,269 s each on 32 vCPUs (AMD EPYC).", "r²SCAN+rVV10 force constants by finite differences in VASP, 2 runs (108 to 110 atoms): 7,025 to 9,128 s each on 32 vCPUs (AMD EPYC).", "r²SCAN+rVV10 force constants by finite differences in VASP, 2 runs (2 atoms): 263 to 299 s each on 8 vCPUs (AMD EPYC, Intel Xeon)."]}